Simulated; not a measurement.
{"formula": "AlN", "space_group": "P6_3mc", "property": "point defect", "of": {"defect": "Be on Al's site"}, "method": {"name": "r²SCAN supercell at one k-point, searched from several starting structures in PBEsol, corrected for its size, and set against HSE06's band edges, with the energies of the states that are stable or nearly so from a larger supercell of 156 atoms", "program": "VASP 6.6.1, with our DFT code for the band edges and the permittivity, and pydefect 0.10.1 for the correction", "known_error": "Twenty-four acceptors' levels were 0.26 eV from measured ones on average, and mostly too deep, and localised holes were up to 0.8 eV too deep; formation energies were 0.5 eV off for Schottky and Frenkel pairs, nearly all in halides, and a like calculation of neutral oxygen vacancies was 0.8 eV off; those tests had no larger supercell, with which 21 acceptors' error fell from 0.22 to 0.16 eV."}, "notes": ["Charges from +1 to −1 were calculated, in a supercell of 64 atoms whose images lie 9.6 Å apart. There, at one mean-value k-point, away from Γ, VASP relaxed eleven defect structures with PBEsol, and then, with r²SCAN, the best at each charge that the defect held. A relaxation stops, often at its first step in the second functional, once it is predicted to gain under 4 meV more in the first or 8 meV in the second, and that gain is counted. One that runs out of steps may have up to 50 meV left. The size correction (after Kumagai and Oba) uses a static permittivity of 7.7 to 9.1 by axis.", "The remaining notes are on the crystal's structure and ground state.", "The gap in r²SCAN is typically 20 to 30% too narrow, by our tests."], "caution": "Some of these results are doubtful; see the notes after them.", "values": {"host_band_gap_eV": 5.6, "stable_charges": [0, -1], "further_charges_may_be_stable": true, "transition_levels": [{"charges": "0/-1", "above_valence_band_eV": 1.28, "below_conduction_band_eV": 4.32, "kind": "hole localised at the defect"}], "formation_energy_with_fermi_level_at_valence_band_top_eV": {"0": 2.47, "-1": 3.75}, "formation_energy_with_fermi_level_in_mid_gap_eV": 0.95, "growth_for_these_energies": {"favours_the_defect": "most", "chemical_potentials_from_elements_at_0_K_eV": {"Be": -1.34, "Al": -2.23}, "in_equilibrium_with": ["N₂ gas at 1000 K and 1 bar", "solid Be₃N₂ from the Materials Project"]}, "unpaired_electrons": {"0": 1, "-1": 0}, "capture_of_a_carrier": {"charge_before": 0, "captures": "electron", "zero_phonon_line_eV": 4.32, "relaxation_energy_eV": 1.13, "mean_phonon_energy_meV": 64, "huang_rhys_factor": 17.6, "classical_barrier_to_nonradiative_capture_eV": 2.24, "emission_peak_if_radiative_eV": 3.18, "emission_width_at_300_K_eV": 0.69}}, "structure": {"cell": {"a": 3.107, "c": 4.979}, "sites": [["Al", "2b", "1/3", "2/3", 0], ["N", "2b", "1/3", "2/3", 0.3816]], "relaxed_in": "r²SCAN", "starting_structure": "a measured one from the Crystallography Open Database"}, "ground_state": {"method": "r²SCAN", "program": "our DFT code", "energy_above_hull_meV_per_atom": 0, "magnetic_order": "none"}, "notes_on_the_results": {"notes": ["Aligned by the mean electrostatic potential, HSE06's valence-band top lies 0.67 eV below r²SCAN's, and its conduction-band bottom 0.02 eV above r²SCAN's, whose gap is 4.91 eV with the supercell's settings. Unless it is said below, a deep level stays put while those edges move, so its depth changes by that edge's shift.", "With r²SCAN, VASP also relaxed the states that are stable or nearly so in a larger supercell, of 156 atoms whose images lie 12.3 Å apart, and corrected them likewise. That changed their energies by +0.01 eV at 0 with the hole trapped and −0.04 eV at −1. The results include those changes, while the structures, the relaxation that follows a capture and any other state's energy are the first cell's. Counting from the valence-band top, the first cell alone gave (0/−1) at 1.33 eV.", "At the level (0/−1) the hole is localised on a single N (one with 3 Al and 1 Be neighbours). Its energy is taken from the orbital that it empties, in the distorted cell with that orbital filled, since r²SCAN would spread it out, and moves with the valence-band top from r²SCAN to HSE06. It isn't known whether the defect can turn positive, since no starting structure put a second hole into the first one's distortion.", "At a charge of −1, it has 4 N at 1.83 Å, where Al had 4 N at 1.89 Å. At a charge of 0 the defect has the localised hole. 68% of its orbital is on one N. The N's bond to Be, of 1.84 Å, lengthens by 0.65 Å, and its 3 bonds to Al, of 1.88 Å, lengthen by 0.01 Å. The N moves 0.33 Å relative to those neighbours.", "At a charge of 0 the defect can capture an electron from the conduction-band bottom, which frees 4.32 eV. The atoms then move, by 1.8 amu^½ Å in mass-weighted distance, and give 1.13 eV to phonons, so the emission peaks at 3.18 eV. Of that relaxation, 0.23 eV is the correction for the cell's size, mostly for the ions' polarisation beyond it. The motion and its forces are only those within the cell. By the forces that set off that motion, the phonons' mean energy is 64 meV, and so the Huang–Rhys factor is 18. That makes the band 0.64 eV wide at half its height in the cold, and 0.69 eV at 300 K. The two states' parabolas cross 2.2 eV up, which is the classical barrier to capture without light. Any error in HSE06's gap passes into these energies. Stiff modes rule the phonons' mean energy, so the Huang–Rhys factor is a lower bound. In our tests in GaN, this method's emission peaks were 0.15 to 0.9 eV too low.", "N₂ is taken as no richer than at 1000 K and 1 bar, and all else is at 0 K. With the Fermi level less than 1.85 eV below the conduction-band bottom its energy is below zero, so it would form until it had pushed the Fermi level back.", "Only the nearest neighbours are listed, so longer bonds may be left out. HSE06 often makes so wide a gap too narrow, by a few tenths of an eV or, in the widest, by over 2 eV, so levels may lie further from one edge or both than is given, and one just inside the true gap may be missed. The edges' error also passes into the formation energies of charged states, and of those with a shallow or localised carrier.", "The remaining notes are on the crystal's structure and ground state.", "Only estimates put some other structures of this formula higher, so one may still be lower. They rest partly on a stored DFT result in our DFT code's r²SCAN, and partly on structures that a learned potential relaxed, and DFT didn't."]}, "run_times": {"this_property": ["Our DFT code, r²SCAN single point (4 atoms, 320 k-points): 4 s on 4 vCPUs (AMD EPYC).", "Our DFT code, HSE06 single point (4 atoms, 144 k-points): 3 s on 16 vCPUs (AMD EPYC).", "Our DFT code, r²SCAN single point with band energies (4 atoms, 600 k-points, bands at 4 k-points): 4 s on 4 vCPUs (AMD EPYC).", "Our DFT code, r²SCAN DFPT Γ-point phonons, permittivity and Born charges with their ground state (4 atoms, 320 k-points, 320-point k-mesh for the density and further k-points of its own for the field's response): 8 s on 4 vCPUs (Intel Xeon).", "pydefect, finite-size charge corrections, 14 runs: 2 to 3 s each on 4 vCPUs (Intel Xeon), summing to 29 s.", "Its runs, timed or not, include those on the perfect crystal, and any on an element, but not those behind its hull of competing phases."]}}